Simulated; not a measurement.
{"formula": "Au8ZnGe2", "space_group": "C2/m", "property": "orbital make-up of the electronic states", "method": {"name": "r²SCAN, with Löwdin's projections of the states", "program": "our DFT code", "known_error": "In our tests on 61 crystals, our DFT code and VASP agreed within 0.05 eV on a centre and 1 point on a share nine times in ten, but another choice of orbitals often changes a share by 10 to 60% of itself, and typically moves a centre by 0.1 eV, or by 0.3 for an early metal's d and 0.7 for a metal's p."}, "notes": ["Our DFT code projects the states on free atoms' orbitals, made orthogonal by Löwdin's method, and our own script averages over energy, so counts and shares are approximate.", "A shell's centre is the mean energy of the middle 80% of its filled states, over all its element's atoms, and its marks are the means around their 10% and 90% points. Its count includes its share of the bonds, so a formally empty shell has one too.", "In our tests against measurement (in arXiv:1505.05245 and arXiv:2007.11150), r²SCAN put the d states of Zn and Cd 1.6 to 3.2 eV too high.", "Energies are from the Fermi level, and states are counted down to −12 eV, or −17 for Zn 3d, Ge 4s and Ge 4p. A shell may have gaps between its marks, so its centre is a mean and needn't be a level. Weight in a distant band can pull a mark far out, and the centre too.", "Densities of states are of both spins, and are converged to about 5%, except beside narrow peaks and in dips. Those at the Fermi level are averaged over about 0.1 eV, so beside a steep edge they take in its tail.", "These states are calculated without spin–orbit coupling, which would split Au 5d."], "caution": "Some of these results are doubtful; see the notes after them.", "values": {"filled_shells": {"Au 5d": {"electrons_per_atom": 9.7, "centre_eV": -4.63, "lower_mark_eV": -6.4, "upper_mark_eV": -2.9}, "Zn 3d": {"electrons_per_atom": 10.0, "centre_eV": -7.55, "lower_mark_eV": -7.8, "upper_mark_eV": -6.4}, "Ge 4s": {"electrons_per_atom": 1.7, "centre_eV": -8.48, "lower_mark_eV": -11.2, "upper_mark_eV": -1.7}, "Ge 4p": {"electrons_per_atom": 2.8, "centre_eV": -4.15, "lower_mark_eV": -7.5, "upper_mark_eV": -0.6}}, "states_at_the_fermi_level_per_eV_per_atom": 0.28, "mean_states_per_eV_per_atom_in_ranges_from_the_fermi_level": {"−1.5 to 0 eV": 0.32, "−0.3 to 0 eV": 0.29, "0 to 0.3 eV": 0.31, "0 to 1.5 eV": 0.31}, "shares_at_the_fermi_level_percent": {"Ge 4p": 28, "Au 5d": 22, "Ge 4s": 6, "the rest": 44}, "states_at_the_fermi_level_per_eV_per_atom_of_its_element": {"Au 5d": 0.084, "Zn 3d": 0.004, "Ge 4s": 0.096, "Ge 4p": 0.42}}, "structure": {"cell": {"a": 16.099, "b": 3.842, "c": 6.676, "beta": 93.65}, "sites": [["Au", "4i", 0.069, 0, 0.6432], ["Au", "4i", 0.163, 0, 0.1742], ["Au", "4i", 0.3155, 0, 0.4592], ["Au", "4i", 0.4564, 0, 0.746], ["Zn", "2a", 0, 0, 0], ["Ge", "4i", 0.2205, 0, 0.819]], "relaxed_in": "r²SCAN", "starting_structure": "a calculated one from the Alexandria database"}, "ground_state": {"method": "r²SCAN", "program": "our DFT code", "energy_above_hull_meV_per_atom": 85, "magnetic_order": "none"}, "notes_on_the_results": {"notes": ["Within 1.5 eV of the Fermi level the density of states, per eV and atom and averaged over about 0.1 eV, is highest (0.36) at −0.95 eV. Within 1.5 eV of the Fermi level it is lowest (0.27) at −0.05 eV.", "The rest of the states lies in shells that aren't named, such as most elements' outer s, or in no orbital, as between the atoms. At the Fermi level it is so large that the named shells are a poor description. Most metals' empty p shells aren't projected on, so their neighbours' counts and shares take in part of that weight."]}, "run_times": {"this_property": ["Our DFT code, r²SCAN single point with density of states (11 atoms, 600 k-points, 3,240-point k-mesh for the density of states): 89 s on 16 vCPUs (AMD EPYC)."]}}